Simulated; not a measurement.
{"formula": "RbO2H2F", "space_group": "P-42_1m", "property": "effective masses", "method": {"name": "r²SCAN without spin–orbit coupling or phonons, as the bare bands' conductivity masses, averaged over each edge's carriers at 300 K", "program": "The DFT code and BoltzTraP2 26.3.1", "known_error": "We have no test on bands as narrow as its holes', whose masses depend strongly on the functional, and whose real carriers often hop as small polarons, while in our tests the electrons' masses of 12 semiconductors were 8% off HSE06's."}, "notes": ["A carrier's mass is the harmonic mean over directions.", "The distance to the next band is the least at one k-point, among the states within 0.1 eV of the edge.", "The remaining notes are on the crystal's structure and ground state.", "The gap in r²SCAN is typically 20 to 30% too narrow, by our tests."], "structure": {"cell": {"a": 12.062, "c": 4.346}, "sites": [["Rb", "2a", 0, 0, 0], ["Rb", "2c", 0, 0.5, 0.2679], ["Rb", "4e", 0.2355, 0.7355, 0.2547], ["O", "8f", 0.0022, 0.2122, 0.3599], ["O", "8f", 0.0083, 0.2179, 0.6937], ["H", "8f", 0.038, 0.7147, 0.7361], ["H", "8f", 0.0682, 0.2585, 0.3007], ["F", "4e", 0.1124, 0.6124, 0.7782], ["F", "4e", 0.3344, 0.8344, 0.7615]], "relaxed_in": "r²SCAN", "starting_structure": "a measured one from the Crystallography Open Database"}, "values": {"electron_mass_mₑ": 1.2, "electron_masses_by_direction_mₑ": {"in the ab plane": 4.7, "along c": 0.48}, "electron_density_of_states_mass_mₑ": 1.8, "effective_density_of_conduction_states_at_300_K_per_cm3": 6.2e+19, "conduction_bottom_at": "Z", "distance_to_the_next_conduction_band_eV": 0.0, "hole_mass_mₑ": 14, "hole_masses_by_direction_mₑ": {"in the ab plane": 11, "along c": 29}, "hole_density_of_states_mass_mₑ": 17, "effective_density_of_valence_states_at_300_K_per_cm3": 1.7e+21, "valence_top_at": "Γ", "distance_to_the_next_valence_band_eV": 0.0}, "ground_state": {"method": "r²SCAN", "program": "dft", "energy_above_hull_meV_per_atom": 146, "magnetic_order": "none"}, "notes_on_the_results": {"notes": ["Two bands meet at the valence top, to within 5 meV."]}, "run_times": {"this_property": ["r²SCAN single point with band energies, 5 runs (48 atoms, 16 k-points): from 16 s (bands at 18 k-points) to 2.0 min (bands at 320 k-points) on 16 vCPUs (AMD EPYC), summing to 6.3 min.", "r²SCAN single point with band energies (48 atoms, 16 k-points, bands at 1 k-point): 31 s on 4 vCPUs (AMD EPYC).", "BoltzTraP2, band interpolation and Boltzmann transport (48 atoms, 24 bands, 218 irreducible k-points): 6 s on 4 vCPUs (AMD EPYC).", "Together these used 1.7 vCPU-hours."]}}